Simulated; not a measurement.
{"formula": "NaI", "space_group": "Fm-3m", "property": "the elastic constants, and the bulk, shear and Young's moduli", "method": {"name": "small strains, starting from the crystal as relaxed in MS2", "program": "VASP 6.6.1", "run_in": "MS2", "as_run": ["VASP strained the relaxed crystal, in MS2."], "in_general": "The cell is strained slightly along each independent direction, its atoms are relaxed, and the elastic constants are read from the stresses, in the ground state's own method and magnetic order. The moduli are Hill's means for a dense polycrystal at 0 K. They say how a perfect crystal gives at first, and nothing of when it yields or breaks. Our DFT code, VASP or ABINIT gives the forces and stresses, and our own scripts fit the constants to them. Outside our DFT code they also relax the atoms, and they correct VASP's stress for its cutoff."}, "notes": ["VASP strained the relaxed crystal, in MS2."], "structure": {"cell": {"a": 6.44}, "sites": [["Na", "4a", 0, 0, 0], ["I", "4b", 0.5, 0.5, 0.5]], "relaxed_in": "MS2", "starting_structure": "a measured one from the Crystallography Open Database"}, "values": {"bulk_modulus_in_GPa": 16, "shear_modulus_in_GPa": 10, "Young's_modulus_in_GPa": 24}, "notes_on_the_results": {"notes": ["Elastic constants in GPa (atoms relaxed under strains of about 1%): C₁₁ = 33.3, C₁₂ = 7.8, C₄₄ = 8.2.", "A polycrystal, by Hill's mean: bulk modulus 16.3 GPa, shear modulus 9.8 GPa, Young's modulus 24.5 GPa, Poisson's ratio 0.25."]}, "run_times": {"this_calculation": ["The learned potential PET-OMat, finite-difference Hessian to precondition DFT's relaxation, 2 runs (2 atoms): 1 s each on 4 vCPUs (AMD EPYC).", "VASP, MS2 relaxation in a fixed cell for the elastic constants, 2 runs (2 atoms, 7×7×7 k-mesh, 1 step): 53 to 57 s each on 4 vCPUs (Intel Xeon).", "Together these used 7.5 vCPU-minutes."]}}